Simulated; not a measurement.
{"material": "amorphous SiO₂/largely crystalline HfO₂ with an oxide layer of 50% V and 50% W", "family": "dipole layers between amorphous silica and largely crystalline hafnia", "design": {"dopant": "V", "codopant": "W", "share": 50}, "added_cations_1e14_per_cm2": {"V": 3.63, "W": 3.63}, "method": "Learned potentials made this structure. NEP89 quenched the two films, and PET-MAD relaxed them, and then, with every mass set to 25 u, melted the middle of the stack at 5000 K, held it at 3200 K for 4.5 ps, cooled it to 1400 K in 9 ps and then to 100 K, and relaxed it. r²SCAN at 500 eV (PAW, Γ point, dipole correction) then relaxed it for up to 12 steps, towards 0.12 eV/Å. Atoms tagged 0 stayed where the potentials put them, and those tagged 2 moved as one body. The undoped stacks' and crystalline oxides' values were calculated beforehand in the DFT code, with the same PAW files. A threshold shift is the vacuum step of a blank, which is the same stack with a layer of HfO₂, less this stack's. Each film's order is measured by the strongest Bragg peak of its outermost 12 cations, which is 1 in a perfect crystal. With only that many atoms, even a glass has a sizeable peak by chance. They are mostly atoms that are held during the melt, so either film can be less ordered nearer the layer. A cell counts only if a chain of bonds to oxygen joins the silica to the hafnia. By our own rule, a bond is within 1.25 times the sum of two covalent radii, or 3.1 Å for Ag, Cd, Hg, Tl, Pb, Bi and Po. This test wasn't applied to the blank's cells, or to those of the check against measurements.", "check_against_measurements": "This method missed its check: for six elements, differences between mean shifts were 0.32 V off, where 0.25 was allowed and predicting no change gives 0.44. That supports a large change's direction, and not its size. The other quantities are unchecked. No measured shift was compared for V. No measured shift was compared for W.", "limits": "There is no silicon channel, gate metal or fixed charge, and the layer was put at the interface by hand. The potentials have no explicit long-range electrostatics. PET-MAD's energies favour large dipoles more than r²SCAN's do, so it probably exaggerates differences between layers. The slab's free faces can set its gap. The melt's height is fixed by an assumed volume for each oxide, which the added thickness mostly repeats.", "zero_of_the_shifts": "The blank only adds HfO₂ to HfO₂, which should shift nothing, yet its vacuum step lies 0.26 ± 0.05 V from that of the stack with no layer, for an unknown cause. So the zero of these shifts is unsure by about that much, and those from the blank were mostly more negative than the measured ones. This layer's mean shift is negative from the blank and positive from the stack with no layer, so the calculation doesn't show which way it moves a threshold.", "threshold_shift_of_all_cells_V": {"mean": -0.227, "standard_error": 0.069, "cells": 107, "mean_from_the_stack_with_no_layer": 0.031}, "r2SCAN": {"vacuum_step_hafnia_less_silica_eV": -1.056, "slab_gap_eV": 2.067, "highest_filled_state_shares": {"Si": 0.0, "O": 0.95, "Hf": 0.05, "V": 0.0, "W": 0.0}, "lowest_empty_state_shares": {"Si": 0.0, "O": 0.27, "Hf": 0.03, "V": 0.64, "W": 0.07}, "threshold_shift_V": -0.797, "largest_force_left_eV_per_angstrom": 0.11, "dopants": {"V": {"effective_coordination_number": 4.01, "oxygen_bond_angstrom": 1.727, "share_of_its_oxygens_on_Si": 0.13, "share_of_its_oxygens_on_Hf": 0.47}, "W": {"effective_coordination_number": 4.82, "oxygen_bond_angstrom": 1.859, "share_of_its_oxygens_on_Si": 0.0, "share_of_its_oxygens_on_Hf": 0.71}}, "strongest_Bragg_peak_of_the_outermost": {"Hf": 1.0, "Si": 0.72}, "fewest_bonds_to_cut_to_part_the_films": 1, "Si_O_Si_bridges": 47, "oxygens_on_one_Si": 2, "O_O_bonds": 0}, "structure_from_the_learned_potentials": {"cell_angstrom": [10.5, 10.5, 30.0], "elements": "Si Si Si O O O O O Si O O O O O O O O O Si O Si O O O Si O O O O O Si O Si O O Si Si O Si Si Si O O O Si O O O Si O O Si O Si Si O O O O O O O O Si O O O Si Si O Si Si Hf O O Hf Hf O Hf O O O O O O Hf O Hf O Hf Hf O O Hf Hf O O O O Hf O O Hf O O O O Hf Hf Hf O Hf O O O O O Hf O O O O O Hf O Hf Hf O Hf O O O Hf O Hf O O O O O Hf O O O O O V O O O O O O O V W W O O W O V O O O O W O O O O O V O", "tags": "101000110010010110110100101010110101100011110110011011010001100101011000122122212221121222221212122211121121112211112121112121221111222221211121111111111111111111111111111111", "positions_angstrom": [[4.933, 8.171, 11.138], [5.356, 6.507, 5.671], [5.485, 1.673, 9.015], [4.18, 5.397, 5.51], [1.628, 4.806, 5.438], [1.114, 8.47, 7.605], [4.566, 2.491, 10.075], [4.764, 4.007, 12.144], [8.049, 5.33, 5.883], [6.78, 2.412, 8.336], [1.574, 1.121, 10.114], [6.089, 2.103, 5.819], [2.906, 4.525, 7.734], [2.843, 2.046, 12.167], [0.042, 10.028, 5.806], [8.357, 3.113, 11.382], [5.031, 6.731, 11.899], [6.75, 5.894, 5.078], [3.065, 5.571, 8.958], [5.863, 9.284, 11.877], [1.043, 8.726, 6.013], [5.472, 8.009, 9.608], [2.514, 9.02, 5.454], [9.442, 9.755, 8.139], [0.397, 1.849, 9.274], [4.476, 9.098, 7.357], [3.373, 8.6, 11.04], [7.927, 3.803, 6.391], [1.712, 10.126, 12.3], [8.487, 1.21, 6.588], [8.392, 4.597, 10.722], [0.575, 3.41, 9.691], [0.017, 8.71, 8.763], [0.129, 5.619, 14.025], [3.513, 2.834, 5.797], [1.544, 1.139, 11.752], [9.054, 1.648, 11.395], [0.571, 7.324, 5.352], [4.574, 1.642, 6.17], [4.758, 7.742, 8.191], [4.356, 2.486, 11.7], [0.007, 1.627, 12.213], [6.107, 0.449, 9.888], [5.408, 1.378, 12.272], [0.358, 5.767, 5.792], [9.462, 1.354, 9.857], [0.83, 8.987, 10.139], [5.62, 6.753, 7.254], [9.351, 6.058, 8.317], [1.68, 5.699, 9.797], [8.702, 4.808, 9.143], [4.083, 9.208, 5.776], [4.369, 5.222, 9.875], [0.758, 4.689, 10.667], [9.804, 0.37, 7.01], [9.649, 7.385, 9.145], [4.896, 7.964, 5.052], [0.142, 5.61, 7.412], [4.504, 1.344, 7.775], [7.922, 0.579, 11.878], [9.88, 2.237, 17.468], [0.369, 1.413, 7.715], [4.37, 0.25, 5.353], [5.286, 5.261, 11.232], [9.456, 5.36, 5.056], [9.822, 3.687, 21.051], [3.315, 7.041, 8.358], [1.801, 8.751, 11.426], [6.349, 0.292, 11.498], [8.207, 6.273, 7.203], [3.06, 4.377, 6.111], [7.349, 2.369, 6.8], [10.192, 0.971, 15.822], [9.861, 5.207, 24.892], [6.364, 8.014, 24.947], [8.167, 4.806, 20.87], [1.115, 9.165, 24.516], [9.863, 10.457, 24.893], [8.112, 3.914, 24.521], [10.235, 10.206, 17.472], [1.113, 7.695, 23.126], [1.111, 5.17, 22.934], [2.862, 5.207, 24.887], [1.117, 3.491, 19.362], [6.228, 9.156, 16.367], [2.863, 1.331, 23.418], [8.368, 1.843, 15.518], [8.115, 9.164, 24.521], [6.36, 2.764, 24.948], [6.362, 1.328, 23.423], [1.112, 3.915, 24.516], [8.11, 2.443, 23.134], [4.445, 1.124, 19.19], [2.864, 6.581, 23.418], [4.43, 3.989, 16.895], [4.621, 10.42, 22.935], [2.97, 9.105, 20.703], [2.864, 8.017, 24.943], [4.618, 5.171, 22.936], [4.613, 3.915, 24.518], [2.072, 10.379, 16.347], [10.153, 7.673, 17.628], [1.176, 10.255, 20.864], [8.114, 7.694, 23.132], [8.723, 5.711, 19.152], [1.604, 4.529, 12.048], [8.112, 5.168, 22.937], [1.104, 4.894, 20.87], [2.678, 7.501, 19.568], [10.09, 2.225, 19.587], [4.616, 7.695, 23.129], [9.861, 1.329, 23.42], [2.792, 6.294, 21.304], [6.155, 1.239, 21.151], [6.815, 7.03, 17.734], [1.344, 1.932, 15.204], [8.112, 10.418, 22.938], [6.366, 7.703, 19.708], [6.362, 5.205, 24.895], [2.215, 8.316, 17.816], [6.907, 5.19, 11.004], [1.444, 7.506, 15.504], [1.111, 10.42, 22.934], [2.822, 2.349, 19.619], [9.866, 8.016, 24.944], [4.699, 10.285, 20.816], [4.617, 9.165, 24.518], [1.111, 2.444, 23.126], [6.141, 2.291, 19.45], [4.518, 6.57, 19.435], [6.49, 6.272, 21.18], [9.859, 6.293, 21.271], [6.364, 6.578, 23.421], [4.614, 2.445, 23.128], [9.862, 6.58, 23.419], [6.363, 10.455, 24.896], [2.864, 10.457, 24.886], [2.789, 2.544, 17.447], [2.861, 2.767, 24.942], [6.031, 8.923, 21.149], [4.602, 5.036, 20.794], [2.866, 1.089, 21.302], [9.863, 2.766, 24.945], [10.032, 0.974, 21.172], [6.823, 0.701, 18.101], [4.421, 0.608, 16.492], [2.898, 6.632, 15.67], [1.097, 6.183, 19.317], [2.951, 3.81, 21.048], [2.888, 5.728, 14.195], [1.286, 0.973, 19.276], [2.974, 5.482, 16.931], [0.509, 8.505, 20.131], [5.059, 9.15, 18.786], [5.545, 10.253, 17.471], [8.137, 2.959, 16.973], [6.141, 7.169, 16.083], [9.823, 5.249, 11.245], [4.269, 7.669, 15.614], [9.786, 7.241, 19.328], [3.918, 2.814, 15.276], [1.414, 5.889, 13.175], [8.525, 4.5, 16.422], [6.344, 3.855, 20.776], [1.357, 7.453, 12.303], [10.473, 9.608, 15.092], [0.894, 9.034, 16.659], [5.484, 5.417, 16.011], [8.36, 8.276, 19.677], [6.274, 3.08, 17.249], [7.337, 7.12, 14.883], [8.14, 2.924, 19.06], [2.897, 1.651, 16.014], [4.496, 3.734, 19.013]]}, "structure_after_r2SCAN": {"cell_angstrom": [10.5, 10.5, 30.0], "elements": "Si Si Si O O O O O Si O O O O O O O O O Si O Si O O O Si O O O O O Si O Si O O Si Si O Si Si Si O O O Si O O O Si O O Si O Si Si O O O O O O O O Si O O O Si Si O Si Si Hf O O Hf Hf O Hf O O O O O O Hf O Hf O Hf Hf O O Hf Hf O O O O Hf O O Hf O O O O Hf Hf Hf O Hf O O O O O Hf O O O O O Hf O Hf Hf O Hf O O O Hf O Hf O O O O O Hf O O O O O V O O O O O O O V W W O O W O V O O O O W O O O O O V O", "tags": "101000110010010110110100101010110101100011110110011011010001100101011000122122212221121222221212122211121121112211112121112121221111222221211121111111111111111111111111111111", "positions_angstrom": [[4.942, 8.191, 11.126], [5.356, 6.507, 5.671], [5.486, 1.677, 9.011], [4.18, 5.397, 5.51], [1.628, 4.806, 5.438], [1.114, 8.47, 7.605], [4.577, 2.509, 10.065], [4.788, 4.028, 12.133], [8.049, 5.33, 5.883], [6.78, 2.412, 8.336], [1.593, 1.128, 10.092], [6.089, 2.103, 5.819], [2.906, 4.525, 7.734], [2.85, 2.104, 12.137], [0.042, 10.028, 5.806], [8.365, 3.123, 11.383], [5.039, 6.749, 11.88], [6.75, 5.894, 5.078], [3.077, 5.567, 8.962], [5.869, 9.301, 11.872], [1.043, 8.726, 6.013], [5.482, 8.019, 9.599], [2.514, 9.02, 5.454], [9.442, 9.755, 8.139], [0.411, 1.875, 9.275], [4.476, 9.098, 7.357], [3.385, 8.629, 11.016], [7.927, 3.803, 6.391], [1.748, 10.174, 12.28], [8.487, 1.21, 6.588], [8.414, 4.612, 10.74], [0.606, 3.417, 9.787], [0.017, 8.71, 8.763], [0.298, 5.884, 14.212], [3.513, 2.834, 5.797], [1.564, 1.179, 11.728], [9.066, 1.662, 11.387], [0.571, 7.324, 5.352], [4.574, 1.642, 6.17], [4.758, 7.742, 8.191], [4.374, 2.513, 11.686], [0.029, 1.664, 12.188], [6.1, 0.456, 9.887], [5.418, 1.401, 12.262], [0.358, 5.767, 5.792], [9.473, 1.375, 9.848], [0.834, 9.016, 10.127], [5.62, 6.753, 7.254], [9.351, 6.058, 8.317], [1.715, 5.687, 9.838], [8.732, 4.812, 9.162], [4.083, 9.208, 5.776], [4.401, 5.227, 9.856], [0.795, 4.714, 10.757], [9.804, 0.37, 7.01], [9.656, 7.383, 9.146], [4.896, 7.964, 5.052], [0.142, 5.61, 7.412], [4.504, 1.344, 7.775], [7.932, 0.591, 11.86], [10.15, 2.925, 17.698], [0.369, 1.413, 7.715], [4.37, 0.25, 5.353], [5.306, 5.282, 11.218], [9.456, 5.36, 5.056], [10.037, 4.458, 21.256], [3.315, 7.041, 8.358], [1.818, 8.81, 11.401], [6.357, 0.306, 11.494], [8.207, 6.273, 7.203], [3.06, 4.377, 6.111], [7.349, 2.369, 6.8], [10.562, 1.708, 16.052], [10.094, 5.97, 25.094], [6.597, 8.776, 25.15], [8.376, 5.554, 21.1], [1.348, 9.928, 24.719], [10.096, 11.219, 25.095], [8.345, 4.677, 24.723], [10.234, 10.807, 17.663], [1.346, 8.458, 23.328], [1.344, 5.933, 23.136], [3.095, 5.97, 25.09], [1.336, 4.243, 19.592], [6.303, 9.918, 16.491], [3.096, 2.094, 23.62], [8.693, 2.558, 15.71], [8.348, 9.926, 24.723], [6.593, 3.527, 25.15], [6.595, 2.09, 23.625], [1.345, 4.678, 24.718], [8.343, 3.206, 23.337], [4.671, 1.876, 19.378], [3.097, 7.344, 23.62], [4.692, 4.725, 17.09], [4.854, 11.183, 23.137], [3.194, 9.863, 20.874], [3.097, 8.78, 25.145], [4.851, 5.934, 23.138], [4.846, 4.677, 24.72], [1.986, 11.391, 16.821], [10.394, 8.33, 17.827], [1.409, 11.008, 21.074], [8.346, 8.457, 23.334], [8.91, 6.473, 19.371], [1.629, 4.646, 12.161], [8.345, 5.93, 23.14], [1.35, 5.651, 21.073], [2.912, 8.267, 19.734], [10.314, 2.969, 19.816], [4.848, 8.458, 23.332], [10.094, 2.091, 23.623], [3.033, 7.064, 21.487], [6.378, 1.992, 21.337], [7.04, 7.881, 17.882], [1.616, 2.753, 15.29], [8.345, 11.181, 23.14], [6.592, 8.459, 19.882], [6.595, 5.968, 25.097], [2.441, 9.155, 17.995], [6.929, 5.211, 11.008], [1.682, 8.207, 15.736], [1.344, 11.183, 23.136], [3.042, 3.103, 19.809], [10.099, 8.779, 25.146], [4.922, 11.042, 21.019], [4.85, 9.928, 24.721], [1.344, 3.206, 23.329], [6.37, 3.042, 19.646], [4.748, 7.322, 19.607], [6.714, 7.033, 21.364], [10.09, 7.074, 21.458], [6.597, 7.341, 23.624], [4.846, 3.208, 23.331], [10.095, 7.342, 23.622], [6.596, 11.218, 25.099], [3.097, 11.22, 25.089], [2.982, 3.394, 17.664], [3.094, 3.53, 25.144], [6.254, 9.675, 21.317], [4.836, 5.8, 20.987], [3.095, 1.849, 21.498], [10.096, 3.529, 25.148], [10.265, 1.728, 21.392], [6.994, 1.439, 18.233], [4.46, 1.283, 16.722], [3.086, 7.287, 15.692], [1.34, 6.943, 19.524], [3.193, 4.571, 21.237], [2.99, 6.288, 14.246], [1.502, 1.718, 19.491], [3.238, 6.232, 17.017], [0.721, 9.268, 20.322], [5.268, 9.895, 18.967], [5.691, 10.998, 17.645], [8.393, 3.633, 17.166], [6.348, 7.922, 16.229], [9.835, 5.254, 11.291], [4.479, 8.296, 15.605], [9.997, 7.977, 19.575], [4.197, 3.53, 15.53], [1.522, 6.064, 13.253], [8.809, 5.183, 16.662], [6.581, 4.6, 20.982], [1.331, 7.54, 12.29], [10.831, 10.329, 15.287], [0.996, 9.723, 16.934], [5.79, 6.148, 16.236], [8.598, 9.054, 19.86], [6.53, 3.805, 17.423], [7.56, 7.917, 15.046], [8.369, 3.617, 19.243], [3.062, 2.432, 16.255], [4.755, 4.494, 19.215]]}, "notes_on_the_results": {"note": "This is one small cell. Its step scatters from cell to cell by 0.6 to 1.2 V, depending on the layer, so only the mean of many is a prediction. A state's shares are as the DFT code divides it among the atoms, and another division would give other shares. In 26 of the 107 cells in the mean, cutting 3 bonds or fewer would part the two films. The other 81 have a mean shift of −0.27 ± 0.08 V."}, "run_times": ["melt and quench of 2 cells with the learned potential PET-MAD, 64 runs (174 atoms): 2,150 to 5,982 s each on 4 vCPUs (AMD EPYC, Intel Xeon).", "r²SCAN relaxation, 128 runs (174 atoms): 134 to 1,128 s each on 16 vCPUs (AMD EPYC, Intel Xeon).", "HSE06 single point (174 atoms): 727 s on 16 vCPUs (AMD EPYC)."]}